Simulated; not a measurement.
{"formula": "SrMg11Pt", "space_group": "C2/m", "property": "orbital make-up of the electronic states", "method": {"name": "r²SCAN, with Löwdin's projections of the states", "program": "our DFT code", "known_error": "In our tests on 61 crystals, our DFT code and VASP agreed within 0.05 eV on a centre and 1 point on a share nine times in ten, but another choice of orbitals often changes a share by 10 to 60% of itself, and typically moves a centre by 0.1 eV, or by 0.3 for an early metal's d and 0.7 for a metal's p."}, "notes": ["Our DFT code projects the states on free atoms' orbitals, made orthogonal by Löwdin's method, and our own script averages over energy, so counts and shares are approximate.", "A shell's centre is the mean energy of the middle 80% of its filled states, over all its element's atoms, and its marks are the means around their 10% and 90% points. Its count includes its share of the bonds, so a formally empty shell has one too.", "Energies are from the Fermi level, and states are counted down to −12 eV. A shell may have gaps between its marks, so its centre is a mean and needn't be a level. Weight in a distant band can pull a mark far out, and the centre too.", "Densities of states are of both spins, and are converged to about 5%, except beside narrow peaks and in dips. Those at the Fermi level are averaged over about 0.1 eV, so beside a steep edge they take in its tail.", "The empty d shell of Sr is projected on for the shares, and not for the counts.", "The d shell of Sr is wide enough to take in part of the neighbours' states, so its weight at the Fermi level can be too high.", "These states are calculated without spin–orbit coupling, which would split Pt 5d."], "caution": "Some of these results are doubtful; see the notes after them.", "structure": {"cell": {"a": 5.733, "b": 14.449, "c": 7.731, "beta": 110.58}, "sites": [["Sr", "2a", 0, 0, 0], ["Mg", "2c", 0, 0, 0.5], ["Mg", "4e", 0.25, 0.25, 0], ["Mg", "8j", 0.0973, 0.3954, 0.2281], ["Mg", "8j", 0.1935, 0.1688, 0.3642], ["Pt", "2d", 0, 0.5, 0.5]], "relaxed_in": "r²SCAN", "starting_structure": "a calculated one from the Alexandria database"}, "values": {"filled_shells": {"Pt 5d": {"electrons_per_atom": 9.5, "centre_eV": -3.22, "lower_mark_eV": -3.9, "upper_mark_eV": -2.1}}, "states_at_the_fermi_level_per_eV_per_atom": 0.54, "mean_states_per_eV_per_atom_in_ranges_from_the_fermi_level": {"−1.5 to 0 eV": 0.43, "−0.3 to 0 eV": 0.48, "0 to 0.3 eV": 0.45, "0 to 1.5 eV": 0.37}, "shares_at_the_fermi_level_percent": {"Sr 4d": 22, "Pt 5d": 3, "the rest": 74}, "states_at_the_fermi_level_per_eV_per_atom_of_its_element": {"Sr 4d": 1.56, "Pt 5d": 0.24}}, "ground_state": {"method": "r²SCAN", "program": "our DFT code", "energy_above_hull_meV_per_atom": 35, "magnetic_order": "none"}, "notes_on_the_results": {"notes": ["Within 1.5 eV of the Fermi level the density of states, per eV and atom and averaged over about 0.1 eV, is highest (0.54) at −0.05 eV. Within 1.5 eV of the Fermi level it is lowest (0.30) at +0.95 eV.", "The rest of the states lies in shells that aren't named, such as most elements' outer s, or in no orbital, as between the atoms. At the Fermi level it is so large that the named shells are a poor description. Most metals' empty p shells aren't projected on, so their neighbours' counts and shares take in part of that weight."]}, "run_times": {"this_property": ["Our DFT code, r²SCAN single point with density of states, 2 runs (13 atoms, 245 k-points, 1,521-point k-mesh for the density of states): 55 to 56 s each on 16 vCPUs (AMD EPYC).", "Of these, the runs added for the analysis of the shells (methods run: r²SCAN) used 15 vCPU-minutes.", "Of these, the runs added for the analysis of the Fermi level (methods run: r²SCAN) used 15 vCPU-minutes.", "A calculation may also rest on runs that weren't added for it."]}}